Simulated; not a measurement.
{"material": "amorphous Zr₀.₆Lu₀.₄O₁.₅₄N₀.₁₇ on 4H-SiC", "family": "amorphous insulators on GaN and silicon carbide", "design": {"channel": "4H-SiC", "host": "Zr", "guest": "Lu", "share": 0.4, "nitrogen": 0.1}, "what": "one cell of amorphous Zr₀.₆Lu₀.₄O₁.₅₄N₀.₁₇", "formula": "Lu14Zr21N6O54", "method": "Quenched from the melt with the learned potential PET-MAD, which also gave the vibrations, and relaxed with its cell in r²SCAN (our DFT code). The gap with vibrations is from one snapshot, so its difference from the gap at rest is noisy. A gap is at Γ. It passes over one filled level for every 20 anions, and up to as many empty ones that are spread over fewer than ten atoms. The optical permittivity is from r²SCAN in VASP.", "check_against_measurements": {"summary": "Barriers for holes were compared with 18 photoemission values from three groups, mostly of simple oxides on GaN. A change of insulator within one group's values was 0.63 eV off, against 1.03 eV for predicting no change, but among the metal oxides alone it was hardly better than predicting no change. Barriers for electrons failed the same check (1.6 eV off, no better than no change), and oxynitrides, the interface's own dipole and the other properties are unchecked.", "properties": {"barrier for holes": {"bar": "missed, with an error in a change of 0.63 eV, where 0.5 was allowed and predicting no change gives 1.03", "least_change_taken_as_resolved": "0.65 eV"}}, "failed": {"barrier for electrons": "an error in a change of 1.63 eV, against a bar of 0.50 and 1.60 for predicting no change"}}, "known_limit": "Against 12 measured cases on GaN and SiC, ten of this method's conduction edges were within about 0.8 eV, as often high as low. MgO's was about 3 eV too low, and that of an oxide of Al and Ti 1.5 eV too high. So a change in the barrier for electrons between insulators was no better than predicting none.", "caveats": ["By our own rule, a cell is partly crystallised if its cations' strongest Bragg peak is over half a perfect crystal's. Glassy ones have 0.15 to 0.4 of it, and some lie between.", "The hybrid's gaps of these glasses can miss those of real films by about 2 eV either way. Silica's is 9.9 eV against a measured 8.9 (Afanas'ev and Stesmans, 2000), and MgO's barriers on GaN are 2.3 eV for holes and 0.1 for electrons, against a measured 1.2 and 2.8 (Supardan and colleagues, 2019)."], "quench_ps": 14.4, "partly_crystallised": false, "density_g_cm3": 6.816, "optical_permittivity_zz": 4.42, "gap_ev": {"r2scan": 3.804, "hse06": 4.751, "dielectric_dependent_pbe0": 5.296, "dielectric_dependent_pbe0_with_vibrations": 5.098}, "cations": {"Lu": {"anions_around": 6.714, "median_bond_angstrom": 2.264}, "Zr": {"anions_around": 5.81, "median_bond_angstrom": 2.108}}, "largest_force_left_ev_angstrom": 0.048, "structure_from_learned_potential": {"lattice_angstrom": [[10.883, 0.0, 0.0], [0.0, 10.883, 0.0], [0.0, 0.0, 10.883]], "sites_fractional": [["Zr", 0.3461, 0.9291, 0.6502], ["Lu", 0.0484, 0.449, 0.8775], ["O", 0.0912, 0.1011, 0.2229], ["Lu", 0.9478, 0.2322, 0.0957], ["O", 0.7825, 0.3563, 0.3665], ["N", 0.9327, 0.6201, 0.916], ["O", 0.6352, 0.9919, 0.3034], ["Lu", 0.1639, 0.9889, 0.0482], ["O", 0.1602, 0.8719, 0.2114], ["Zr", 0.0013, 0.9351, 0.2913], ["O", 0.0359, 0.5767, 0.4713], ["O", 0.3771, 0.6186, 0.0502], ["Lu", 0.1762, 0.4193, 0.5969], ["O", 0.8217, 0.0841, 0.0124], ["O", 0.0551, 0.1242, 0.9522], ["O", 0.4785, 0.0333, 0.5465], ["O", 0.2968, 0.8467, 0.9926], ["O", 0.3879, 0.0809, 0.3275], ["O", 0.5545, 0.2614, 0.3246], ["O", 0.0285, 0.3017, 0.4871], ["Lu", 0.4475, 0.9817, 0.9329], ["O", 0.4673, 0.852, 0.7558], ["Zr", 0.4398, 0.2137, 0.4629], ["O", 0.7117, 0.9135, 0.6592], ["Zr", 0.4791, 0.4295, 0.7168], ["O", 0.8431, 0.4075, 0.6716], ["Zr", 0.8928, 0.5925, 0.6267], ["O", 0.9709, 0.7688, 0.6546], ["O", 0.1977, 0.6137, 0.8848], ["Zr", 0.5537, 0.6754, 0.1063], ["Lu", 0.8915, 0.9314, 0.5606], ["Zr", 0.4784, 0.9147, 0.3697], ["Zr", 0.659, 0.7955, 0.7952], ["Zr", 0.0634, 0.7268, 0.8206], ["N", 0.8443, 0.5764, 0.2293], ["O", 0.5441, 0.7915, 0.9553], ["O", 0.5687, 0.5807, 0.277], ["Zr", 0.1456, 0.239, 0.3368], ["O", 0.5633, 0.2508, 0.6015], ["O", 0.1086, 0.629, 0.1301], ["O", 0.4359, 0.8113, 0.2193], ["Zr", 0.9314, 0.6753, 0.0967], ["Lu", 0.6609, 0.4149, 0.1985], ["Zr", 0.2704, 0.733, 0.1664], ["N", 0.7994, 0.1331, 0.5326], ["O", 0.9867, 0.049, 0.6947], ["O", 0.2274, 0.7905, 0.7147], ["Lu", 0.2233, 0.2174, 0.8554], ["O", 0.48, 0.5978, 0.7908], ["O", 0.177, 0.3578, 0.9882], ["O", 0.7598, 0.2576, 0.1496], ["O", 0.3019, 0.5976, 0.2922], ["O", 0.0646, 0.5502, 0.703], ["Zr", 0.4375, 0.1858, 0.164], ["Zr", 0.9285, 0.2256, 0.644], ["O", 0.7811, 0.8773, 0.901], ["N", 0.0551, 0.3662, 0.239], ["O", 0.5662, 0.7577, 0.4416], ["O", 0.66, 0.5439, 0.038], ["O", 0.7392, 0.6411, 0.7401], ["O", 0.0798, 0.2993, 0.7425], ["Lu", 0.1543, 0.7314, 0.5301], ["Zr", 0.3555, 0.7025, 0.8696], ["Zr", 0.6552, 0.0967, 0.6652], ["Zr", 0.7385, 0.9605, 0.1363], ["O", 0.3228, 0.1114, 0.0285], ["O", 0.5739, 0.0569, 0.075], ["O", 0.27, 0.2712, 0.4866], ["O", 0.6953, 0.7815, 0.1679], ["O", 0.9216, 0.8584, 0.1349], ["N", 0.7858, 0.5732, 0.4792], ["O", 0.3296, 0.8315, 0.4795], ["O", 0.3009, 0.2972, 0.2379], ["O", 0.8634, 0.0568, 0.2475], ["Zr", 0.9351, 0.47, 0.3542], ["Lu", 0.6708, 0.2127, 0.9558], ["Lu", 0.7373, 0.1644, 0.3425], ["Zr", 0.9163, 0.0147, 0.8682], ["O", 0.8856, 0.3581, 0.9524], ["O", 0.2843, 0.5824, 0.5483], ["O", 0.0487, 0.8841, 0.9142], ["O", 0.5671, 0.0927, 0.8288], ["N", 0.5084, 0.4709, 0.5311], ["O", 0.3025, 0.049, 0.779], ["Lu", 0.6949, 0.3989, 0.531], ["Lu", 0.2189, 0.4536, 0.149], ["O", 0.0698, 0.915, 0.4612], ["Lu", 0.7588, 0.4916, 0.8787], ["O", 0.5282, 0.3129, 0.0767], ["Zr", 0.732, 0.6971, 0.3517], ["Zr", 0.4333, 0.6115, 0.4355], ["O", 0.3164, 0.3549, 0.7382], ["O", 0.7962, 0.1604, 0.7825], ["O", 0.8512, 0.8377, 0.3856], ["O", 0.6185, 0.3664, 0.8225]]}, "structure_after_r2scan": {"lattice_angstrom": [[10.843, -0.23, 0.121], [-0.23, 10.788, 0.147], [0.121, 0.147, 11.074]], "sites_fractional": [["Zr", 0.3456, 0.9372, 0.6583], ["Lu", 0.0458, 0.4461, 0.8748], ["O", 0.1046, 0.0991, 0.2254], ["Lu", 0.953, 0.228, 0.0965], ["O", 0.8044, 0.3611, 0.3577], ["N", 0.9344, 0.6153, 0.9206], ["O", 0.6369, 0.0001, 0.3105], ["Lu", 0.1584, 0.9795, 0.0489], ["O", 0.1515, 0.8607, 0.2131], ["Zr", 0.0007, 0.9369, 0.2935], ["O", 0.0312, 0.5929, 0.4632], ["O", 0.3719, 0.6145, 0.051], ["Lu", 0.1842, 0.415, 0.5994], ["O", 0.8167, 0.0752, 0.0097], ["O", 0.0542, 0.1166, 0.9553], ["O", 0.4833, 0.0405, 0.552], ["O", 0.2938, 0.841, 0.9969], ["O", 0.4003, 0.0919, 0.3324], ["O", 0.5776, 0.2802, 0.3484], ["O", 0.0398, 0.3032, 0.4928], ["Lu", 0.4503, 0.9783, 0.9393], ["O", 0.4609, 0.8536, 0.7634], ["Zr", 0.4484, 0.226, 0.4723], ["O", 0.6963, 0.9069, 0.65], ["Zr", 0.4886, 0.4271, 0.7188], ["O", 0.8386, 0.4009, 0.6558], ["Zr", 0.8908, 0.587, 0.6147], ["O", 0.9677, 0.7668, 0.652], ["O", 0.1914, 0.61, 0.8835], ["Zr", 0.5521, 0.6727, 0.1059], ["Lu", 0.8854, 0.9292, 0.5632], ["Zr", 0.472, 0.9182, 0.3765], ["Zr", 0.6513, 0.7836, 0.7863], ["Zr", 0.0584, 0.7259, 0.8136], ["N", 0.8437, 0.5875, 0.2224], ["O", 0.544, 0.7875, 0.9542], ["O", 0.5706, 0.5751, 0.2743], ["Zr", 0.1492, 0.2409, 0.338], ["O", 0.566, 0.254, 0.6188], ["O", 0.1066, 0.6221, 0.136], ["O", 0.4292, 0.8175, 0.2272], ["Zr", 0.9415, 0.6862, 0.0906], ["Lu", 0.6745, 0.4158, 0.1992], ["Zr", 0.2703, 0.7318, 0.1703], ["N", 0.7982, 0.134, 0.5352], ["O", 0.9837, 0.045, 0.6933], ["O", 0.2255, 0.7903, 0.7148], ["Lu", 0.2201, 0.2149, 0.8586], ["O", 0.48, 0.6015, 0.7861], ["O", 0.1648, 0.3511, 0.9891], ["O", 0.7618, 0.2511, 0.151], ["O", 0.3034, 0.5879, 0.2868], ["O", 0.0619, 0.5491, 0.6966], ["Zr", 0.4331, 0.1808, 0.1624], ["Zr", 0.9288, 0.227, 0.6421], ["O", 0.7884, 0.8639, 0.8729], ["N", 0.0572, 0.3637, 0.2383], ["O", 0.5554, 0.7524, 0.4373], ["O", 0.6595, 0.5494, 0.0382], ["O", 0.7406, 0.6326, 0.7354], ["O", 0.0797, 0.2964, 0.7452], ["Lu", 0.1539, 0.7392, 0.5324], ["Zr", 0.3539, 0.6995, 0.8716], ["Zr", 0.6529, 0.0938, 0.6688], ["Zr", 0.7352, 0.9697, 0.1494], ["O", 0.3225, 0.1095, 0.0292], ["O", 0.5684, 0.0536, 0.0813], ["O", 0.2757, 0.2755, 0.4823], ["O", 0.684, 0.7894, 0.1707], ["O", 0.918, 0.8683, 0.1354], ["N", 0.7806, 0.5758, 0.4721], ["O", 0.3206, 0.8578, 0.4857], ["O", 0.3037, 0.2991, 0.2318], ["O", 0.8747, 0.0681, 0.2464], ["Zr", 0.9476, 0.4856, 0.3378], ["Lu", 0.6791, 0.2129, 0.9567], ["Lu", 0.7485, 0.1666, 0.3463], ["Zr", 0.9146, 0.0103, 0.8665], ["O", 0.8752, 0.3507, 0.9495], ["O", 0.2816, 0.5894, 0.5387], ["O", 0.046, 0.8741, 0.9169], ["O", 0.5718, 0.0915, 0.8345], ["N", 0.5001, 0.4559, 0.5277], ["O", 0.3001, 0.0512, 0.7856], ["Lu", 0.6946, 0.3926, 0.5132], ["Lu", 0.2244, 0.4523, 0.1381], ["O", 0.0624, 0.9197, 0.4606], ["Lu", 0.759, 0.4978, 0.8849], ["O", 0.5367, 0.3116, 0.0868], ["Zr", 0.7263, 0.7001, 0.3487], ["Zr", 0.4324, 0.5967, 0.4276], ["O", 0.3203, 0.3565, 0.7415], ["O", 0.7992, 0.156, 0.7823], ["O", 0.8407, 0.8476, 0.3855], ["O", 0.6165, 0.3683, 0.8337]]}, "run_times": ["r²SCAN and HSE06 on the channel's crystal in our DFT code (8 atoms): 8 s on 16 vCPUs (Intel Xeon).", "melt, quench and vibrations of the glass with PET-MAD, 6 runs (95 atoms): 1,114 to 2,303 s each on 4 vCPUs (AMD EPYC, Intel Xeon).", "r²SCAN relaxation of the glass in our DFT code, 6 runs (95 atoms): 210 to 683 s each on 16 vCPUs (Intel Xeon).", "levels of the glass in our DFT code, once with HSE06 and twice with dielectric-dependent PBE0, 6 runs (95 atoms): 514 to 1,696 s each on 16 vCPUs (Intel Xeon).", "melt and quench of the insulator on the channel with PET-MAD, 10 runs (274 atoms): 1,261 to 1,899 s each on 16 vCPUs (AMD EPYC).", "r²SCAN relaxation of the stack in our DFT code, 10 runs (370 atoms): 257 to 651 s each on 16 vCPUs (Intel Xeon)."]}